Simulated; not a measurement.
{"formula": "La5Cu4GaAl15", "space_group": "I4mm", "property": "relaxed structure and formation energy", "method": {"name": "r²SCAN", "program": "dft", "known_error": "On alloys and other crystals with few anions or none in our tests, it missed measured formation enthalpies by 0.05 eV per atom and volumes by 1.5% on average. Its competing phases and elements may have used any of our builds. Put on one zero, their energies agreed within 0.13 meV per atom in nine of ten, but about one magnetic run in fifty ended in another state."}, "notes": ["A learned potential took the relaxation's first steps, and DFT finished it. No distortion of lower symmetry was looked for, except any that an order of spins or orbitals brings, so the crystal may be unstable against one.", "The hull is built from a list of measured and predicted phases of these elements, in the same method. Most of those were relaxed by a learned potential and then loosely by DFT, which in a few left the potential's cell as it was.", "In our tests the cohesive energies of 22 transition metals missed by 0.4 eV per atom on average, and a compound carries its elements' errors in proportion.", "The states at the Fermi level are averaged over about 0.1 eV.", "A label such as La1 counts that element's sites, in the structure's order.", "The formation energy is relative to double hcp La, fcc Cu, α-Ga and fcc Al.", "Our list of phases has no other structure of this formula, so none was compared."], "structure": {"cell": {"a": 4.295, "c": 53.622}, "sites": [["La", "2a", 0, 0, 0], ["La", "2a", 0, 0, 0.1977], ["La", "2a", 0, 0, 0.3982], ["La", "2a", 0, 0, 0.5985], ["La", "2a", 0, 0, 0.797], ["Cu", "2a", 0, 0, 0.1251], ["Cu", "2a", 0, 0, 0.3233], ["Cu", "2a", 0, 0, 0.5255], ["Cu", "2a", 0, 0, 0.7242], ["Ga", "2a", 0, 0, 0.9225], ["Al", "2a", 0, 0, 0.0799], ["Al", "2a", 0, 0, 0.278], ["Al", "2a", 0, 0, 0.4804], ["Al", "2a", 0, 0, 0.679], ["Al", "2a", 0, 0, 0.8757], ["Al", "4b", 0, 0.5, 0.0488], ["Al", "4b", 0, 0.5, 0.148], ["Al", "4b", 0, 0.5, 0.247], ["Al", "4b", 0, 0.5, 0.3463], ["Al", "4b", 0, 0.5, 0.4502]], "relaxed_in": "r²SCAN", "before_relaxation": {"source": "a guess, made by putting other elements into another crystal's structure, and relaxing or resizing it with learned potentials", "space_group": "I4mm", "cell": {"a": 4.309, "c": 53.11}, "sites": [["La", "2a", 0, 0, 0], ["La", "2a", 0, 0, 0.1978], ["La", "2a", 0, 0, 0.3979], ["La", "2a", 0, 0, 0.5986], ["La", "2a", 0, 0, 0.7972], ["Cu", "2a", 0, 0, 0.1244], ["Cu", "2a", 0, 0, 0.323], ["Cu", "2a", 0, 0, 0.5249], ["Cu", "2a", 0, 0, 0.7237], ["Ga", "2a", 0, 0, 0.9219], ["Al", "2a", 0, 0, 0.0788], ["Al", "2a", 0, 0, 0.2773], ["Al", "2a", 0, 0, 0.4793], ["Al", "2a", 0, 0, 0.678], ["Al", "2a", 0, 0, 0.8749], ["Al", "4b", 0, 0.5, 0.0481], ["Al", "4b", 0, 0.5, 0.1472], ["Al", "4b", 0, 0.5, 0.2465], ["Al", "4b", 0, 0.5, 0.3458], ["Al", "4b", 0, 0.5, 0.4496]]}}, "values": {"formation_energy_eV_per_atom": -0.512, "energy_above_hull_meV_per_atom": 0, "cohesive_energy_eV_per_atom": 4.19, "band_gap_eV": 0.0, "states_at_fermi_level_per_eV_per_atom": 0.22, "unenhanced_sommerfeld_coefficient_mJ_per_K2_per_mol_of_atoms": 0.52, "density_g_per_cm3": 4.78, "volume_Å3_per_atom": 19.78, "magnetic_order": "none", "dimensions_of_bonding": 3, "is_polar": true, "nearest_neighbours_Å": {"Cu–Al": 2.42, "Ga–Al": 2.51, "La–Al": 3.2}, "neighbours": {"La1, La2, La4 and La5": "12 Al at 3.20 to 3.43 Å and 4 Cu at 3.33 to 3.35 Å", "La3": "12 Al (4 at 3.27 and 8 at 3.52 Å) and 4 Ga at 3.30 Å", "Cu1, Cu2, Cu3 and Cu4": "5 Al at 2.42 to 2.48 Å and 4 La at 3.33 to 3.35 Å", "Ga": "5 Al (1 at 2.51 and 4 at 2.61 Å) and 4 La at 3.30 Å", "Al1, Al2, Al3 and Al4": "1 Cu at 2.42 to 2.43 Å, 4 Al at 2.69 to 2.72 Å and 4 La at 3.20 to 3.21 Å", "Al5": "1 Ga at 2.51 Å, 4 Al at 2.66 Å and 4 La at 3.27 Å", "Al6, Al7 and Al8": "2 Cu at 2.47 to 2.48 Å, 6 Al at 2.71 to 3.04 Å and 4 La at 3.39 to 3.43 Å [distorted cuboctahedron]", "Al9": "2 Cu at 2.47 Å, 6 Al (2 at 2.66 and 4 at 3.04 Å) and 4 La (2 at 3.40 and 2 at 3.52 Å) [distorted cuboctahedron]", "Al10": "2 Ga at 2.61 Å, 6 Al (2 at 2.69 and 4 at 3.04 Å) and 4 La (2 at 3.43 and 2 at 3.52 Å) [distorted cuboctahedron]"}, "lowest_mixture_of_other_formulas": [{"formula": "LaCuAl3", "space_group": "I4mm", "share_of_atoms": 0.6, "formation_energy_eV_per_atom": -0.513, "structure_is_from": "the Materials Project"}, {"formula": "La2CuGaAl6", "space_group": "P4mm", "share_of_atoms": 0.4, "formation_energy_eV_per_atom": -0.5, "structure_is_by_analogy": true}], "energy_above_that_mixture_meV_per_atom": -4}, "notes_on_the_results": {"notes": ["The relaxed crystal is itself among the listed phases, one built by analogy with a form of La₅Cu₄AuAl₁₅.", "No lower state came from starting with parallel spins."]}, "run_times": {"relaxation_and_ground_state": ["The learned potential PET-MAD, first guess at the structure, which DFT may not use (25 atoms): 11 s on 4 vCPUs (AMD EPYC).", "r²SCAN single point, 2 runs (25 atoms): 29 s (81 k-points, light settings) and 51 s (49 k-points, spin-polarised) on 4 vCPUs (AMD EPYC).", "r²SCAN single point, 3 runs (25 atoms): from 17 s (81 k-points, spin-polarised, light settings) to 21 s (225 k-points) on 16 vCPUs (AMD EPYC), summing to 55 s.", "r²SCAN relaxation (25 atoms, 81 k-points, 5 steps): 19 s on 16 vCPUs (AMD EPYC).", "r²SCAN single point with band energies (25 atoms, 81 k-points, bands at 71 k-points): 32 s on 16 vCPUs (AMD EPYC).", "Together these used 34 vCPU-minutes."]}}